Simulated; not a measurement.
{"formula": "SrN2", "space_group": "P4_2/mnm", "property": "band gap", "method": {"name": "HSE06, without phonons or spin–orbit coupling", "program": "dft", "known_error": "We have no test on such magnets, and in our tests on 44 magnetic insulators of 3d metals HSE06 missed the measured gap by 0.7 eV on average."}, "notes": ["Whether the gap is direct is judged in the zone of the magnetic cell, which is twice as large as the crystal's primitive cell and folds its bands.", "The remaining notes are on the crystal's structure and ground state.", "r²SCAN makes azides too stable beside N₂. So an azide can seem stable though the real one would release energy by giving off N₂.", "r²SCAN can choose the wrong magnetic order, or give one to a crystal that really has none."], "structure": {"cell": {"a": 4.357, "c": 5.277}, "sites": [["Sr", "2a", 0, 0, 0], ["N", "4f", 0.399, 0.399, 0]], "relaxed_in": "r²SCAN", "starting_structure": "a calculated one from the Open Quantum Materials Database"}, "values": {"band_gap_eV": 1.31, "gap_type": "indirect", "least_direct_gap_eV": 1.49, "sizes_of_the_largest_moments_within_atomic_spheres_μB": {"N": 0.29}}, "ground_state": {"method": "r²SCAN", "program": "dft", "energy_above_hull_meV_per_atom": 60, "band_gap_eV": 0.36, "magnetic_order": "antiferromagnetic"}, "notes_on_the_results": {"notes": ["The remaining notes are on the crystal's structure and ground state.", "The crystal lies 60 meV per atom above another structure of this formula, a measured one (COD 1534678) in space group I4/mmm."]}, "run_times": {"this_property": ["HSE06 single point with band energies (12 atoms, 32 k-points, bands at 5 k-points, spin-polarised): 26 s on 16 vCPUs (Intel Xeon)."]}}